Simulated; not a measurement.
{"formula": "C8H9F8N4NiP", "space_group": "C2/c", "property": "orbital make-up of the electronic states", "method": {"name": "r²SCAN+rVV10, with Löwdin's projections of the states", "program": "our DFT code", "known_error": "In our tests on 61 crystals, our DFT code and VASP agreed within 0.05 eV on a centre and 1 point on a share nine times in ten, but another choice of orbitals often changes a share by 10 to 60% of itself, and typically moves a centre by 0.1 eV, or by 0.3 for an early metal's d and 0.7 for a metal's p."}, "notes": ["Our DFT code projects the states on free atoms' orbitals, made orthogonal by Löwdin's method, and our own script averages over energy, so counts and shares are approximate.", "A shell's centre is the mean energy of the middle 80% of its filled states, over all its element's atoms, and its marks are the means around their 10% and 90% points. Its count includes its share of the bonds, so a formally empty shell has one too.", "What a shell has below the lowest energy that is counted, as in the 2s bands of N, O and F, is left out, so its count can be short.", "Energies are from the valence-band top, and states are counted down to −12 eV. A shell may have gaps between its marks, so its centre is a mean and needn't be a level. Weight in a distant band can pull a mark far out, and the centre too.", "The shares of the highest filled and the lowest empty state are means over any states that are degenerate with them. Those within 0.3 eV can differ, since a flatter band nearby can outweigh that state.", "The rest of the states lies in shells that aren't named, such as most elements' outer s, or in no orbital, as between the atoms. Most metals' empty p shells aren't projected on, so their neighbours' counts and shares take in part of that weight.", "The remaining notes are on the crystal's structure and ground state.", "Without a U, the gap in r²SCAN+rVV10 of a compound with moments on an open d shell can be several times too narrow.", "r²SCAN+rVV10 can choose the wrong magnetic order, or give one to a crystal that really has none."], "caution": "The crystal's structure or ground state is in some doubt; see the notes after the results.", "structure": {"cell": {"a": 9.93, "b": 9.668, "c": 12.109, "beta": 100.53}, "sites": [["Ni", "4a", 0, 0, 0], ["C", "8f", 0.1638, 0.2528, 0.0723], ["C", "8f", 0.1869, 0.1947, 0.4039], ["C", "8f", 0.2108, 0.2079, 0.5944], ["C", "8f", 0.2349, 0.1481, 0.9247], ["P", "4e", 0, 0.5523, 0.25], ["N", "8f", 0.1474, 0.1519, 0.498], ["N", "8f", 0.1485, 0.1505, 0.9971], ["H", "4e", 0, -0.0026, 0.25], ["H", "8f", 0.0941, 0.2571, 0.1311], ["H", "8f", 0.1367, 0.1508, 0.3251], ["H", "8f", 0.1788, 0.1744, 0.6705], ["H", "8f", 0.225, 0.0661, 0.8629], ["F", "4e", 0, 0.3834, 0.25], ["F", "4e", 0, 0.7197, 0.25], ["F", "8f", 0.0085, 0.4489, 0.8842], ["F", "8f", 0.0465, 0.0052, 0.1716], ["F", "8f", 0.1656, 0.4486, 0.7679]], "relaxed_in": "r²SCAN+rVV10", "starting_structure": "a measured one from the Crystallography Open Database"}, "values": {"filled_shells": {"Ni 3d": {"electrons_per_atom": 8.2, "centre_eV": -1.78, "lower_mark_eV": -4.7, "upper_mark_eV": -0.8}, "C 2p": {"electrons_per_atom": 2.4, "centre_eV": -5.38, "lower_mark_eV": -8.7, "upper_mark_eV": -1.7}, "P 3p": {"electrons_per_atom": 0.8, "centre_eV": -8.07, "lower_mark_eV": -8.2, "upper_mark_eV": -7.5}, "N 2p": {"electrons_per_atom": 3.2, "centre_eV": -4.93, "lower_mark_eV": -8.5, "upper_mark_eV": -2.2}, "H 1s": {"electrons_per_atom": 0.6, "centre_eV": -6.43, "lower_mark_eV": -8.9, "upper_mark_eV": -3.8}, "F 2p": {"electrons_per_atom": 5.6, "centre_eV": -4.84, "lower_mark_eV": -8.2, "upper_mark_eV": -3.1}}, "shares_within_0.3_eV_of_the_valence_band_top_percent": {"N 2p": 38, "Ni 3d": 37, "C 2p": 8, "H 1s": 4, "the rest": 13}, "shares_within_0.3_eV_of_the_conduction_band_bottom_percent": {"N 2p": 52, "C 2p": 42, "Ni 3d": 2, "the rest": 3}, "shares_of_the_highest_filled_state_percent": {"N 2p": 38, "Ni 3d": 36, "C 2p": 9, "H 1s": 4, "the rest": 13}, "shares_of_the_lowest_empty_state_percent": {"N 2p": 53, "C 2p": 43, "the rest": 4}}, "ground_state": {"method": "r²SCAN+rVV10", "program": "our DFT code", "energy_above_hull_meV_per_atom": 179, "magnetic_order": "antiferromagnetic"}, "notes_on_the_results": {"notes": ["The remaining notes are on the crystal's structure and ground state.", "Its volume ends 7% smaller than in the measured structure from which it began."]}, "run_times": {"this_property": ["Our DFT code, r²SCAN+rVV10 single point with density of states (124 atoms, 3×3×3 k-mesh, 180-point k-mesh for the density of states, spin-polarised): 14 min on 16 vCPUs (AMD EPYC)."]}}